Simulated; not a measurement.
{"formula": "CaPt3Ge", "space_group": "P4mm", "property": "Bader charges", "method": {"name": "r²SCAN, with Bader's analysis of the density", "program": "our DFT code", "known_error": "In our tests on over 100 crystals, our DFT code's and VASP's mean charges of an element differed by 0.01 e in the median, and by about 0.3 e at most, in perchlorates, where our DFT code's match a calculation with all the electrons."}, "notes": ["Sites are numbered by element in the order of the structure's list, and are given only where an element's atoms differ by 0.05 e or more.", "A Bader charge is not an oxidation state: in a salt it's usually smaller, and in an alloy it also counts how the atoms share the space.", "Our own script averages the atoms' charges, and gives any maximum of the density on a bond between two like atoms of a non-metal or metalloid to those atoms.", "Electrons between the atoms, as in an electride, count as an atom's unless the density has a maximum there.", "The values leave out spin–orbit coupling."], "structure": {"cell": {"a": 4.061, "c": 5.609}, "sites": [["Ca", "1a", 0, 0, 0], ["Pt", "1b", 0.5, 0.5, 0.1338], ["Pt", "2c", 0.5, 0, 0.4709], ["Ge", "1b", 0.5, 0.5, 0.7185]], "relaxed_in": "r²SCAN", "starting_structure": "a calculated one, made by putting other elements into a structure from the Materials Project or the Crystallography Open Database and relaxing it with the learned potential PET-OMat"}, "values": {"mean_charges_e": {"Ca": 1.47, "Pt": -0.67, "Ge": 0.56}, "charges_of_unlike_sites_e": {"Pt1": -0.93, "Pt2": -0.55}, "mean_basin_volumes_Å3": {"Ca": 12.9, "Pt": 21.7, "Ge": 14.5}}, "ground_state": {"method": "r²SCAN", "program": "our DFT code", "energy_above_hull_meV_per_atom": 0, "magnetic_order": "none"}, "run_times": {"this_property": ["Our DFT code, r²SCAN single point with Bader charges (5 atoms, 864 k-points): 22 s on 4 vCPUs (AMD EPYC)."]}}